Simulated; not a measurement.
{"formula": "Sr2Rh4ZnSn3", "space_group": "P-4m2", "property": "plasma frequency and Fermi velocity", "method": {"name": "r²SCAN", "program": "The DFT code and BoltzTraP2 26.3.1", "known_error": "In our tests on 28 metals, its plasma frequencies missed the measured ones by 13% in the median and were mostly too high, most of all in the magnets Fe and FeSn, at 1.7 and 2.6 times the measured."}, "notes": ["BoltzTraP2 interpolated the bands from 105 irreducible k-points. The sums over the Fermi surface are at 300 K, without spin–orbit coupling. The plasma frequency is Drude's, unscreened. All electrons are taken to have one mean free path λ, which isn't calculated. Correlations that make electrons heavier are left out."], "values": {"plasma_frequency_eV": 3.78, "rms_fermi_velocity_1e5_m_per_s": 5.21, "resistivity_times_mean_free_path_1e-16_ohm_m2": 18.3, "lowest_plasma_frequency_eV": 3.04, "highest_plasma_frequency_eV": 4.1, "resistivity_times_mean_free_path_along_best_axis_1e-16_ohm_m2": 15.5, "resistivity_times_mean_free_path_along_worst_axis_1e-16_ohm_m2": 29.1}, "structure": {"cell": {"a": 4.475, "c": 10.68}, "sites": [["Sr", "2g", 0, 0.5, 0.2508], ["Rh", "1a", 0, 0, 0], ["Rh", "1b", 0.5, 0.5, 0], ["Rh", "2g", 0, 0.5, 0.6244], ["Zn", "1c", 0.5, 0.5, 0.5], ["Sn", "1d", 0, 0, 0.5], ["Sn", "2g", 0, 0.5, 0.8715]], "relaxed_in": "r²SCAN", "starting_structure": "a calculated one from the Alexandria database"}, "ground_state": {"method": "r²SCAN", "program": "dft", "energy_above_hull_meV_per_atom": 20, "magnetic_order": "none"}, "notes_on_the_results": {"notes": ["The plasma frequency is 4.10 eV in the ab plane and 3.04 along c, with a root mean square of 3.78. On their own k-mesh, these sums have 0.43 states per eV and atom at the Fermi level.", "The resistivity times λ is 15.5 × 10⁻¹⁶ Ω m² in the ab plane and 29.1 along c, with a harmonic mean of 18.3."]}, "run_times": {"this_property": ["r²SCAN single point with band energies (10 atoms, 200 k-points, bands at 50 k-points): 27 s on 4 vCPUs (AMD EPYC).", "r²SCAN single point with band energies, 2 runs (10 atoms, 200 k-points): 15 s (bands at 105 k-points) and 41 s (bands at 320 k-points) on 16 vCPUs (AMD EPYC).", "BoltzTraP2, band interpolation and Boltzmann transport, 2 runs (10 atoms, 10 bands): 4 s (105 irreducible k-points) and 5 s (50 irreducible k-points) on 4 vCPUs (AMD EPYC).", "Together these used 17 vCPU-minutes."]}}